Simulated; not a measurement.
{"formula": "Ca3Pd3In", "space_group": "Cmcm", "property": "electric field gradients and quadrupole couplings", "method": {"name": "r²SCAN", "program": "our DFT code", "known_error": "In our tests on 74 crystals, 83 quadrupole couplings of various elements lay typically 10% from the measured ones, and within 25% four times in five, though small ones can be far off."}, "notes": ["The gradients are for atoms at rest. Vzz is the tensor's principal value of largest size. A coupling is the size of eQVzz/h, for the isotope's tabulated quadrupole moment Q (Stone, IAEA, INDC(NDS)-0833, 2021). A site's number counts its element's sites in the structure's order.", "Spin–orbit coupling is left out, which can move the gradients at and beside In. In our tests it moved some heavy elements' by next to nothing, and Bi's in Bi₂Se₃ by over half."], "caution": "Some of these results are doubtful; see the notes after them.", "structure": {"cell": {"a": 4.376, "b": 10.672, "c": 13.948}, "sites": [["Ca", "4c", 0, 0.0178, 0.25], ["Ca", "8f", 0, 0.296, 0.106], ["Pd", "4c", 0, 0.7301, 0.25], ["Pd", "8f", 0, 0.4145, 0.5921], ["In", "4a", 0, 0, 0]], "relaxed_in": "r²SCAN", "starting_structure": "a calculated one from the Alexandria database"}, "values": {"sites": {"Ca1": {"Vzz_1e21_V_per_m2": 0.49, "asymmetry": 0.84, "isotope": "43Ca", "quadrupole_coupling_size_MHz": 0.485, "highest_NQR_line_MHz": 0.096}, "Ca2": {"Vzz_1e21_V_per_m2": 2.1, "asymmetry": 0.35, "isotope": "43Ca", "quadrupole_coupling_size_MHz": 2.07, "highest_NQR_line_MHz": 0.438}, "Pd1": {"Vzz_1e21_V_per_m2": 8.33, "asymmetry": 0.85, "isotope": "105Pd", "quadrupole_coupling_size_MHz": 133, "highest_NQR_line_MHz": 36.0}, "Pd2": {"Vzz_1e21_V_per_m2": 8.63, "asymmetry": 0.64, "isotope": "105Pd", "quadrupole_coupling_size_MHz": 138, "highest_NQR_line_MHz": 38.7}, "In": {"Vzz_1e21_V_per_m2": 18.6, "asymmetry": 0.27, "Vzz_axis": "at 89° to its shortest bond (to Pd)", "isotope": "115In", "quadrupole_coupling_size_MHz": 347, "highest_NQR_line_MHz": 57.4}}}, "ground_state": {"method": "r²SCAN", "program": "our DFT code", "energy_above_hull_meV_per_atom": 22, "magnetic_order": "none"}, "notes_on_the_results": {"notes": ["By Löwdin's projections, In's p orbital along the axis of Vzz holds 0.76 electrons, and the two across it 0.84 each on average. These counts move charge from anions to cations, so they compare only between sites with like neighbours, and to about 0.03 electron. In our tests an imbalance of under 0.2 electron followed the gradient poorly.", "The gradient at Pd1 and Pd2 is what is left of large parts that cancel. In our repeats of gradients over 0.3 × 10²¹ V/m² that passed our other checks, our DFT code's and VASP's sizes differed by over a quarter at 3 of 36 sites of Pd and 12 of 55 of Pt.", "At Ca1, Ca2, Pd1 and Pd2, a coarser mesh of k-points may change the gradient by up to a quarter, or by 0.04 × 10²¹ V/m² where it is small.", "Where the asymmetry is near 1, Vzz's sign and axis say little."]}, "run_times": {"this_property": ["Our DFT code, r²SCAN single point with electric field gradients, 2 runs (14 atoms): 12 s (288 k-points) and 29 s (648 k-points) on 16 vCPUs (AMD EPYC).", "Our DFT code, r²SCAN single point (14 atoms, 288 k-points): 16 s on 16 vCPUs (AMD EPYC).", "Together these used 15 vCPU-minutes."]}}